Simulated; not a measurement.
{"formula": "CaTa4O11", "space_group": "P6_322", "property": "relaxed structure and ground state", "method": {"name": "vdW-DF3-opt2", "program": "VASP 6.6.1", "in_general": "The crystal is relaxed with density functional theory in VASP, a plane-wave PAW code, using vdW-DF3-opt2, a nonlocal van der Waals functional, with spin. DFT starts from a learned potential's guess (PET-MAD or PET-OMat) where that lies near the starting structure, and from the starting structure too where the guess goes far. A few collinear magnetic orders are tried wherever a moment survives, and the relaxation keeps the starting symmetry unless such an order lowers it. All this is at 0 K, for perfectly ordered crystals, without zero-point energy, spin–orbit coupling or a Hubbard U. VASP gives the energies, forces and stresses, and our own optimiser moves the atoms and the cell, with the stress corrected for the finite cutoff."}, "values": {"volume_Å3_per_atom": 12.95, "density_g_per_cm3": 7.53, "formation_energy_eV_per_atom": -3.144, "band_gap_eV": 3.61, "least_direct_gap_eV": 3.67, "magnetic_order": "none"}, "structure": {"cell": {"a": 6.229, "c": 12.332}, "sites": [["Ca", "2c", "1/3", "2/3", 0.25], ["Ta", "2d", "1/3", "2/3", 0.75], ["Ta", "6g", 0.6402, 0, 0], ["O", "4f", "1/3", "2/3", 0.0345], ["O", "6g", 0.2473, 0, 0], ["O", "12i", 0.0537, 0.4327, 0.6561]], "relaxed_in": "vdW-DF3-opt2", "starting_structure": "a measured one from the Crystallography Open Database", "before_relaxation": {"space_group": "P6_322", "cell": {"a": 6.217, "c": 12.271}, "sites": [["Ca", "2c", "1/3", "2/3", 0.25], ["Ta", "2d", "1/3", "2/3", 0.75], ["Ta", "6g", 0.6411, 0, 0], ["O", "4f", "1/3", "2/3", 0.038], ["O", "6g", 0.25, 0, 0], ["O", "12i", 0.059, 0.43, 0.656]]}}, "measured": ["Measured at an unlisted temperature: a = 6.217 Å and c = 12.271 Å (Isobe et al., Acta Crystallographica B 31, 908, 1975; COD 2106525). The relaxed volume is 0.9% larger. In the measured cell, the relaxed fractional coordinates put every atom within 0.05 Å of its measured place."], "notes_on_the_results": {"notes": ["Relaxed CaTa₄O₁₁: space group P6_322, 32 atoms in the primitive cell, 12.95 Å³ per atom, 7.53 g/cm³", "Neighbours: Ca has 8 O (6 at 2.46 and 2 at 2.66 Å). Ta1 has 6 O at 1.99 Å [TaO₆ octahedron, angles 81 to 101°]. Ta2 has 7 O (6 at 1.97 to 2.04 and 1 at 2.45 Å) [TaO₇ pentagonal bipyramid]. O1 has 3 Ta at 2.04 Å and 1 Ca at 2.66 Å. O2 has 3 Ta (2 at 1.99 and 1 at 2.45 Å, the nearest two 156° apart). O3 has 2 Ta at 1.97 and 1.99 Å (136° apart) and 1 Ca at 2.46 Å. The shortest Ta–Ta distance is 3.46 Å and Ca–Ta 3.60 Å.", "Formation energy: −3.144 eV per atom, from fcc Ca (space group Fm-3m), bcc Ta (space group Im-3m) and O₂ molecules.", "Magnetism: no moments survive from a start with parallel spins.", "Band gap (vdW-DF3-opt2): 3.61 eV, indirect, from A to a point near k = (0.25, 0.2, 0.22). The least direct gap is 3.67 eV, at a point near k = (0, 0, 0.25). Here k is in the reciprocal axes of the conventional cell."]}, "run_times": {"this_calculation": ["The learned potential PET-MAD, first guess at the structure, which DFT may not use (32 atoms): 18 s on 4 vCPUs (AMD EPYC).", "VASP, vdW-DF3-opt2 single point, 2 runs (32 atoms): 2.3 min (18 k-points, spin-polarised, light settings) and 2.5 min (75 k-points) on 32 vCPUs (AMD EPYC).", "The learned potential PET-OMat, finite-difference Hessian to precondition DFT's relaxation (32 atoms): 10 s on 4 vCPUs (Intel Xeon).", "VASP, vdW-DF3-opt2 relaxation (32 atoms, 18 k-points, 3 steps): 4.0 min on 32 vCPUs (Intel Xeon).", "VASP, vdW-DF3-opt2 single point with band energies (32 atoms, 32 k-points, bands at 86 k-points): 9.2 min on 32 vCPUs (AMD EPYC).", "Together these used 9.6 vCPU-hours."]}}